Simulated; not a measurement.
{"formula": "Zn3P2S8", "space_group": "P-4n2", "property": "relaxed structure and ground state", "method": {"name": "revPBE+D3", "program": "dft", "in_general": "The crystal is relaxed with density functional theory in a plane-wave PAW code, using revPBE+D3, with spin. That is revPBE, a GGA functional, with the D3(BJ) correction for dispersion forces. DFT starts from a learned potential's guess (PET-MAD or PET-OMat) where that lies near the starting structure, and from the starting structure too where the guess goes far. A few collinear magnetic orders are tried wherever a moment survives, and the relaxation keeps the starting symmetry unless such an order lowers it. All this is at 0 K, for perfectly ordered crystals, without zero-point energy, spin–orbit coupling or a Hubbard U."}, "values": {"volume_Å3_per_atom": 20.2, "density_g_per_cm3": 3.25, "formation_energy_eV_per_atom": -0.47, "band_gap_eV": 2.27, "least_direct_gap_eV": 2.27, "magnetic_order": "none"}, "structure": {"cell": {"a": 7.612, "c": 9.062}, "sites": [["Zn", "2a", 0, 0, 0], ["Zn", "4h", 0, 0.5, 0.0179], ["P", "4f", 0.2451, 0.2549, 0.25], ["S", "8i", 0.0106, 0.7465, 0.8582], ["S", "8i", 0.0256, 0.2293, 0.3739]], "relaxed_in": "revPBE+D3", "starting_structure": "a measured one from the Crystallography Open Database", "before_relaxation": {"space_group": "P-4n2", "cell": {"a": 7.823, "c": 9.053}, "sites": [["Zn", "2a", 0, 0, 0], ["Zn", "4h", 0, 0.5, 0.0191], ["P", "4f", 0.2446, 0.2554, 0.25], ["S", "8i", 0.0216, 0.747, 0.8615], ["S", "8i", 0.0325, 0.234, 0.374]]}}, "measured": ["Measured at an unlisted temperature: a = 7.823 Å and c = 9.053 Å (Jörgens et al., Zeitschrift für anorganische und allgemeine Chemie 628, 1765, 2002; COD 1531661). The relaxed volume is 5.2% smaller. In the measured cell, the relaxed fractional coordinates put every atom within 0.10 Å of its measured place."], "notes_on_the_results": {"notes": ["Relaxed Zn₃P₂S₈: space group P-4n2, 26 atoms in the primitive cell, 20.20 Å³ per atom, 3.25 g/cm³", "Neighbours: Zn1 has 4 S at 2.32 Å [ZnS₄ tetrahedron]. Zn2 has 4 S (2 at 2.29 and 2 at 2.37 Å) [ZnS₄ tetrahedron, angles 103 to 129°]. P has 4 S (2 at 2.02 and 2 at 2.10 Å). S1 has 1 P at 2.10 Å and 2 Zn at 2.32 and 2.37 Å. S2 has 1 P at 2.02 Å and 1 Zn at 2.29 Å (P–S–Zn 103°). The shortest Zn–Zn distance is 3.81 Å.", "Formation energy: −0.470 eV per atom, from hcp Zn (space group P6_3/mmc), black P (space group Cmce; measured enthalpies usually start from red P or else from white P, which lies higher) and orthorhombic S₈ (space group Fddd).", "Magnetism: no moments survive from a start with parallel spins.", "Band gap (revPBE+D3): 2.27 eV, direct, at Γ."]}, "run_times": {"this_calculation": ["The learned potential PET-MAD, first guess at the structure, which DFT may not use (26 atoms): 10 s on 4 vCPUs (AMD EPYC).", "revPBE+D3 single point, 2 runs (26 atoms): 19 s (72 k-points) and 22 s (3×3×3 k-mesh, spin-polarised) on 4 vCPUs (AMD EPYC).", "revPBE+D3 relaxation (26 atoms, 3×3×3 k-mesh, 8 steps): 24 s on 4 vCPUs (AMD EPYC).", "revPBE+D3 single point with band energies (26 atoms, 3×3×3 k-mesh, bands at 29 k-points): 16 s on 16 vCPUs (AMD EPYC).", "revPBE+D3 single point with band energies (26 atoms, 3×3×3 k-mesh, bands at 3 k-points): 9 s on 4 vCPUs (AMD EPYC).", "s-dftd3, D3 dispersion energies at several volumes (26 atoms): 1 s on 4 vCPUs (AMD EPYC).", "Together these used 9.9 vCPU-minutes."]}}